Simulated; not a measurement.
{"formula": "La4CoZn", "space_group": "P-1", "property": "magnetic ground state among collinear orders", "method": {"name": "r²SCAN", "program": "dft", "known_error": "On metals of V to Ni other than oxides and halides in our tests, it told rightly whether a magnet has a net moment or is an antiferromagnet in 82 of 96, made strong magnets' net moments 14% too large on average, and gave moments to 13 of 22 that have no magnetic order. Its competing phases and elements may have used any of our builds. Put on one zero, their energies agreed within 0.13 meV per atom in nine of ten, but about one magnetic run in fifty ended in another state."}, "notes": ["The moments are spins alone, and a site's is that within a sphere whose radius is about 0.4 of its atom's shortest bond.", "A label such as La3 counts that element's sites, in the structure's order.", "The polarisation is averaged over about 0.1 eV.", "Moments that are too large can reverse the polarisation's sign, as they do in iron.", "r²SCAN puts the magnetic metals Cr, Fe and Co too low in energy beside many of their compounds, so one that has been made can seem unstable, most of all where that element is among its competing phases.", "In our tests r²SCAN made most magnetic metals' net moments too large, a few by over half. A weak moment can be several times too large, and even a large one may not be real."], "caution": "Some of these results are doubtful; see the notes after them.", "structure": {"cell": {"a": 6.437, "b": 7.663, "c": 14.688, "alpha": 95.66, "beta": 101.42, "gamma": 97.1}, "sites": [["La", "2i", 0.1453, 0.2733, 0.0665], ["La", "2i", 0.1641, 0.5646, 0.6184], ["La", "2i", 0.2103, 0.9724, 0.2452], ["La", "2i", 0.2294, 0.0226, 0.6585], ["La", "2i", 0.2757, 0.4657, 0.8617], ["La", "2i", 0.304, 0.5525, 0.2924], ["La", "2i", 0.354, 0.9354, 0.8915], ["La", "2i", 0.3546, 0.2172, 0.4623], ["Co", "2i", 0.0189, 0.7295, 0.7657], ["Co", "2i", 0.498, 0.2722, 0.2345], ["Zn", "2i", 0.1464, 0.8166, 0.4506], ["Zn", "2i", 0.2938, 0.7082, 0.0755]], "relaxed_in": "r²SCAN", "starting_structure": "a guess, made by putting other elements into a known structure and scaling its cell"}, "values": {"magnetic_order": "ferromagnetic", "kind_of_order_is_decided_in_this_method": false, "net_moment_μB_per_formula_unit": 0.48, "magnetisation_T": 0.032, "site_moments_μB": {"La3": -0.07, "La6": -0.05, "La2": -0.05, "La7": -0.07, "La5": -0.07, "La8": 0.06, "La1": -0.07, "Co1": 0.91, "Co2": 0.88}, "spin_polarisation_at_fermi_level_percent": 5, "list_of_orders": [{"order": "parallel spins", "energy_meV_per_magnetic_atom": 0}, {"order": "spins opposed in none of the Co–Co pairs at 3.23 Å and 1/4 at 7.74 Å", "energy_meV_per_magnetic_atom": 11.7}, {"order": "spins opposed in none of the Co–Co pairs at 3.23 Å and all at 7.74 Å", "energy_meV_per_magnetic_atom": 19.2}, {"order": "spins opposed in none of the Co–Co pairs at 3.23 Å and half at 7.74 Å", "energy_meV_per_magnetic_atom": 21}, {"order": "spins opposed in all of the Co–Co pairs at 3.23 Å and all at 7.74 Å (0.6 μB on Co)", "energy_meV_per_magnetic_atom": 82}]}, "ground_state": {"method": "r²SCAN", "program": "dft", "energy_above_hull_meV_per_atom": 50}, "notes_on_the_results": {"notes": ["By their coarse meshes of k-points, the list's energies can be several meV off.", "The crystal's relaxation began in space group C2/c with 12 atoms in the primitive cell, and didn't keep that symmetry.", "Another structure of this formula, one built by analogy with a form of La₄MgCo, in space group F-43m, lies 9 meV per atom below the crystal.", "The magnetic order is undecided, since the lowest states are too close to rank with confidence. One of them has opposed spins and no net moment, and the values are for another.", "This is the lowest state found from 11 collinear starts. The list's distances and energies, per Co, are from rougher runs with fewer k-points, on the structure to which parallel spins first relaxed. With the two compared states relaxed and with the full k-points, the best other state lies 3.8 meV per Co higher. The best other state turns over less often than the simplest orders do, as with two layers up and two down, or unevenly, as with one spin in four. Against parallel spins, the lowest of the simplest lies at +21 meV per Co in the rougher runs. The list leaves out further states, from +77 up.", "Parallel spins gain 17.6 meV per Co by a distortion that changes the crystal's symmetry, to which an opposed order led, and the comparison allows for that."]}}